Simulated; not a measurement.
{"formula": "Ba3Lu4O9", "space_group": "R3", "property": "shifts of the vibrations at Γ with pressure", "method": {"name": "harmonic modes at Γ, from force constants by perturbation theory in r²SCAN, in cells with 2% less and more volume, with the shape and atoms relaxed", "program": "The DFT code, with our own scripts for the modes and their slopes", "known_error": "In our tests on 14 insulators without moments, half of 62 measured slopes, all under 10 cm⁻¹ per GPa, were met within 0.4, and nine in ten within 1.1."}, "notes": ["A Grüneisen parameter is −d ln ν/d ln V, and a slope is that times the frequency over the bulk modulus, both at zero pressure and 0 K.", "Under 50 cm⁻¹ neither a Grüneisen parameter nor a slope counts as a value, since a small error in the forces can change them much.", "In our tests, two codes' Grüneisen parameters differed by up to 0.15 for lines above 170 cm⁻¹, and mostly by up to 0.4 for those from 90 to 150, and none under 90 was compared. For a line near 90 cm⁻¹ that pressure softens fast, they were −5.9 and −4.4.", "Polar modes are taken at their transverse frequencies.", "The remaining notes are on the crystal's structure and ground state.", "The gap in r²SCAN is typically 20 to 30% too narrow, by our tests."], "values": {"highest_mode_slope_cm-1_per_GPa": 7.7, "highest_mode_gruneisen_parameter": 1.36, "least_gruneisen_parameter_of_modes_from_50_cm-1": 0.5, "modes": [{"frequency_cm-1": 34, "symmetry": "A", "allowed_in": "Raman and infrared", "gruneisen_parameter": null, "slope_cm-1_per_GPa": null, "kinetic_energy_and_motion": "Ba 86%"}, {"frequency_cm-1": 75, "symmetry": "E", "allowed_in": "Raman and infrared", "gruneisen_parameter": 2.8, "slope_cm-1_per_GPa": 1.8, "kinetic_energy_and_motion": "Ba 55%, Lu 34%"}, {"frequency_cm-1": 87, "symmetry": "E", "allowed_in": "Raman and infrared", "gruneisen_parameter": 2.0, "slope_cm-1_per_GPa": 1.5, "kinetic_energy_and_motion": "Ba 72%, Lu 25%"}, {"frequency_cm-1": 107, "symmetry": "A", "allowed_in": "Raman and infrared", "gruneisen_parameter": 2.0, "slope_cm-1_per_GPa": 1.8, "kinetic_energy_and_motion": "Ba 67%, Lu 31%"}, {"frequency_cm-1": 111, "symmetry": "E", "allowed_in": "Raman and infrared", "gruneisen_parameter": 3.1, "slope_cm-1_per_GPa": 2.9, "kinetic_energy_and_motion": "Ba 56%, Lu 30%"}, {"frequency_cm-1": 115, "symmetry": "A", "allowed_in": "Raman and infrared", "gruneisen_parameter": 0.5, "slope_cm-1_per_GPa": 0.5, "kinetic_energy_and_motion": "Ba 75%, Lu 20%"}, {"frequency_cm-1": 123, "symmetry": "E", "allowed_in": "Raman and infrared", "gruneisen_parameter": 1.9, "slope_cm-1_per_GPa": 1.9, "kinetic_energy_and_motion": "Ba 51%, Lu 37%"}, {"frequency_cm-1": 130, "symmetry": "A", "allowed_in": "Raman and infrared", "gruneisen_parameter": 1.4, "slope_cm-1_per_GPa": 1.5, "kinetic_energy_and_motion": "Lu 74%, O 16%"}, {"frequency_cm-1": 141, "symmetry": "A", "allowed_in": "Raman and infrared", "gruneisen_parameter": 2.4, "slope_cm-1_per_GPa": 2.9, "kinetic_energy_and_motion": "O 81%"}, {"frequency_cm-1": 146, "symmetry": "E", "allowed_in": "Raman and infrared", "gruneisen_parameter": 1.9, "slope_cm-1_per_GPa": 2.3, "kinetic_energy_and_motion": "Lu 62%, Ba 26%"}, {"frequency_cm-1": 166, "symmetry": "E", "allowed_in": "Raman and infrared", "gruneisen_parameter": 1.7, "slope_cm-1_per_GPa": 2.4, "kinetic_energy_and_motion": "O 71%, Lu 27%"}, {"frequency_cm-1": 179, "symmetry": "A", "allowed_in": "Raman and infrared", "gruneisen_parameter": 1.62, "slope_cm-1_per_GPa": 2.4, "kinetic_energy_and_motion": "O 62%, Lu 36%"}, {"frequency_cm-1": 183, "symmetry": "E", "allowed_in": "Raman and infrared", "gruneisen_parameter": 1.17, "slope_cm-1_per_GPa": 1.8, "kinetic_energy_and_motion": "Lu 89%"}, {"frequency_cm-1": 184, "symmetry": "A", "allowed_in": "Raman and infrared", "gruneisen_parameter": 1.25, "slope_cm-1_per_GPa": 1.9, "kinetic_energy_and_motion": "Lu 81%, O 18%"}, {"frequency_cm-1": 196, "symmetry": "A", "allowed_in": "Raman and infrared", "gruneisen_parameter": 1.25, "slope_cm-1_per_GPa": 2.0, "kinetic_energy_and_motion": "Lu 48%, O 41%"}, {"frequency_cm-1": 216, "symmetry": "E", "allowed_in": "Raman and infrared", "gruneisen_parameter": 0.96, "slope_cm-1_per_GPa": 1.7, "kinetic_energy_and_motion": "O 84%, Lu 15%"}, {"frequency_cm-1": 217, "symmetry": "A", "allowed_in": "Raman and infrared", "gruneisen_parameter": 1.45, "slope_cm-1_per_GPa": 2.6, "kinetic_energy_and_motion": "O 83%"}, {"frequency_cm-1": 237, "symmetry": "E", "allowed_in": "Raman and infrared", "gruneisen_parameter": 0.74, "slope_cm-1_per_GPa": 1.5, "kinetic_energy_and_motion": "O 89%"}, {"frequency_cm-1": 254, "symmetry": "A", "allowed_in": "Raman and infrared", "gruneisen_parameter": 1.72, "slope_cm-1_per_GPa": 3.6, "kinetic_energy_and_motion": "O 81%, Lu 18%; stretches Lu–O"}, {"frequency_cm-1": 282, "symmetry": "E", "allowed_in": "Raman and infrared", "gruneisen_parameter": 0.79, "slope_cm-1_per_GPa": 1.9, "kinetic_energy_and_motion": "O 92%"}, {"frequency_cm-1": 332, "symmetry": "E", "allowed_in": "Raman and infrared", "gruneisen_parameter": 0.72, "slope_cm-1_per_GPa": 2.0, "kinetic_energy_and_motion": "O 98%"}, {"frequency_cm-1": 356, "symmetry": "E", "allowed_in": "Raman and infrared", "gruneisen_parameter": 1.1, "slope_cm-1_per_GPa": 3.2, "kinetic_energy_and_motion": "O 100%; stretches Lu–O"}, {"frequency_cm-1": 411, "symmetry": "A", "allowed_in": "Raman and infrared", "gruneisen_parameter": 0.91, "slope_cm-1_per_GPa": 3.1, "kinetic_energy_and_motion": "O 98%; stretches Lu–O"}, {"frequency_cm-1": 424, "symmetry": "A", "allowed_in": "Raman and infrared", "gruneisen_parameter": 0.63, "slope_cm-1_per_GPa": 2.2, "kinetic_energy_and_motion": "O 96%"}, {"frequency_cm-1": 454, "symmetry": "E", "allowed_in": "Raman and infrared", "gruneisen_parameter": 2.0, "slope_cm-1_per_GPa": 7.6, "kinetic_energy_and_motion": "O 98%; stretches Lu–O"}, {"frequency_cm-1": 494, "symmetry": "E", "allowed_in": "Raman and infrared", "gruneisen_parameter": 1.79, "slope_cm-1_per_GPa": 7.3, "kinetic_energy_and_motion": "O 99%; stretches Lu–O"}, {"frequency_cm-1": 518, "symmetry": "E", "allowed_in": "Raman and infrared", "gruneisen_parameter": 2.14, "slope_cm-1_per_GPa": 9.2, "kinetic_energy_and_motion": "O 99%; stretches Lu–O"}, {"frequency_cm-1": 567, "symmetry": "A", "allowed_in": "Raman and infrared", "gruneisen_parameter": 1.42, "slope_cm-1_per_GPa": 6.7, "kinetic_energy_and_motion": "O 99%; stretches Lu–O"}, {"frequency_cm-1": 610, "symmetry": "A", "allowed_in": "Raman and infrared", "gruneisen_parameter": 1.26, "slope_cm-1_per_GPa": 6.4, "kinetic_energy_and_motion": "O 99%; stretches Lu–O"}, {"frequency_cm-1": 685, "symmetry": "A", "allowed_in": "Raman and infrared", "gruneisen_parameter": 1.36, "slope_cm-1_per_GPa": 7.7, "kinetic_energy_and_motion": "O 99%; stretches Lu–O"}], "bulk_modulus_GPa": 120, "percent_change_of_axes_for_1_percent_of_volume": {"a": 0.33, "c": 0.35}}, "structure": {"cell": {"a": 5.999, "c": 24.866}, "sites": [["Ba", "3a", 0, 0, 0], ["Ba", "3a", 0, 0, 0.1617], ["Ba", "3a", 0, 0, 0.5829], ["Lu", "3a", 0, 0, 0.2987], ["Lu", "3a", 0, 0, 0.4233], ["Lu", "3a", 0, 0, 0.7373], ["Lu", "3a", 0, 0, 0.8623], ["O", "9b", 0.0009, 0.5412, 0.5808], ["O", "9b", 0.0137, 0.443, 0.0247], ["O", "9b", 0.1134, 0.7646, 0.4683]], "relaxed_in": "r²SCAN", "starting_structure": "a calculated one from the Materials Project"}, "ground_state": {"method": "r²SCAN", "program": "dft", "energy_above_hull_meV_per_atom": 0, "magnetic_order": "none"}, "notes_on_the_results": {"notes": ["A separate calculation of its harmonic spectrum, by frozen waves, found no imaginary mode at its own wavevectors."]}, "run_times": {"this_property": ["r²SCAN relaxation in a fixed cell, 5 runs (16 atoms, 196 k-points): from 17 s (2 steps) to 31 s (5 steps) on 16 vCPUs (AMD EPYC), summing to 2.0 min.", "r²SCAN DFPT Γ-point phonons with their ground state, 3 runs (16 atoms, 49 k-points): 37 to 54 s each on 16 vCPUs (AMD EPYC), summing to 2.2 min.", "Together these used 67 vCPU-minutes."]}}